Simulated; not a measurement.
{"formula": "Tl2SeO4", "space_group": "Pnma", "property": "the elastic constants, and the bulk, shear and Young's moduli", "method": {"name": "small strains, starting from the crystal as relaxed in MS2", "program": "VASP 6.6.1", "run_in": "MS2", "as_run": ["VASP strained the relaxed crystal, in MS2."], "in_general": "The cell is strained slightly along each independent direction, its atoms are relaxed, and the elastic constants are read from the stresses, in the ground state's own method and magnetic order. The moduli are Hill's means for a dense polycrystal at 0 K. They say how a perfect crystal gives at first, and nothing of when it yields or breaks. Our DFT code, VASP or ABINIT gives the forces and stresses, and our own scripts fit the constants to them. Outside our DFT code they also relax the atoms, and they correct VASP's stress for its cutoff."}, "notes": ["VASP strained the relaxed crystal, in MS2."], "values": {"bulk_modulus_in_GPa": 28, "shear_modulus_in_GPa": 8, "Young's_modulus_in_GPa": 22}, "structure": {"cell": {"a": 7.924, "b": 5.818, "c": 11.395}, "sites": [["Tl", "4c", 0.0405, 0.25, 0.2245], ["Tl", "4c", 0.3204, 0.25, 0.9063], ["Se", "4c", 0.2784, 0.25, 0.5703], ["O", "4c", 0.2834, 0.25, 0.4238], ["O", "4c", 0.4704, 0.25, 0.628], ["O", "8d", 0.1757, 0.0139, 0.6126]], "relaxed_in": "MS2", "starting_structure": "a measured one from the Crystallography Open Database"}, "notes_on_the_results": {"notes": ["Elastic constants in GPa (atoms relaxed under strains of about 1%, x along a and y in the plane of a and b): C₁₁ = 42.8, C₁₂ = 18.8, C₁₃ = 22.5, C₂₂ = 48.7, C₂₃ = 22.5, C₃₃ = 33.3, C₄₄ = 5.5, C₅₅ = 9.9, C₆₆ = 6.3.", "A polycrystal, by Hill's mean: bulk modulus 27.8 GPa, shear modulus 7.9 GPa, Young's modulus 21.7 GPa, Poisson's ratio 0.37."]}, "run_times": {"this_calculation": ["The learned potential PET-OMat, finite-difference Hessian to precondition DFT's relaxation, 7 runs (28 atoms): 13 to 15 s each on 4 vCPUs, summing to 97 s.", "VASP, MS2 relaxation in a fixed cell for the elastic constants, 7 runs (28 atoms, 36 k-points): from 19 min to 96 min (both of those: 4 steps) on 16 vCPUs (AMD EPYC), summing to 4.3 h.", "Together these used 70 vCPU-hours."]}}